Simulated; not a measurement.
{"formula": "CrFeGaC", "space_group": "P-3m1", "property": "a calculation that gave no result", "of": {"calculation": "magnetocrystalline anisotropy", "settings": {"functional": "r2SCAN", "self-consistent": false}}, "method": {"name": "magnetocrystalline anisotropy, for the crystal as relaxed in r²SCAN", "program": "dft"}, "notes": ["The remaining notes are on the crystal's structure and ground state.", "r²SCAN puts the magnetic metals Cr, Fe and Co too low in energy beside many of their compounds, so one that has been made can seem unstable, most of all where that element is among its competing phases.", "r²SCAN can give a metal moments that are too large, or that the real one lacks, and can choose the wrong order."], "caution": "The crystal's structure or ground state is in some doubt; see the notes after the results.", "structure": {"cell": {"a": 2.916, "c": 12.338}, "sites": [["Cr", "2d", "1/3", "2/3", 0.0857], ["Fe", "2d", "1/3", "2/3", 0.4206], ["Ga", "2d", "1/3", "2/3", 0.7412], ["C", "1a", 0, 0, 0], ["C", "1b", 0, 0, 0.5]], "relaxed_in": "r²SCAN", "starting_structure": "a calculated one from the Open Quantum Materials Database"}, "ground_state": {"method": "r²SCAN", "program": "dft", "energy_above_hull_meV_per_atom": 117, "magnetic_order": "antiferromagnetic"}, "notes_on_the_results": {"notes": ["The anisotropy is not settled, since in r²SCAN the spins don't keep the calculated order.", "The remaining notes are on the crystal's structure and ground state.", "Against the structure on which the magnetic orders were first compared, the lowest one's relaxation strains the crystal by up to 1.2% and shifts atoms by up to 0.05 Å."]}, "run_times": {"this_calculation": ["r²SCAN single point with force-theorem magnetic anisotropy (16 atoms, 338 k-points, spin-polarised): 57 s on 16 vCPUs (AMD EPYC)."]}}